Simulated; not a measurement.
{"property": "capture of carriers at a defect's level", "host": "wurtzite AlN", "formula": "AlN", "space_group": "P6_3mc", "defect": "O on a site of N next to Zr on a site of Al", "symbol": "O_N–Zr_Al", "level": "(+2/+1)", "series": ["Capture at the levels of O_N–Zr_Al in wurtzite AlN", "Capture at the (+2/+1) level of O_N in wurtzite AlN, alone and with a neighbouring defect", "Capture at the (+2/+1) level of Zr_Al in wurtzite AlN, alone and with a neighbouring defect"], "method": "Every value is calculated by DFT, and not measured, in our plane-wave PAW DFT code. Each is under its method's name: the screened hybrid HSE06; DD-r²SCAN, which is r²SCAN with a share of 1/ε∞ = 0.236 of unscreened exact exchange; the middle-range hybrid HISS; or plain r²SCAN, whose gap is too narrow. The cell has 160 sites, on r²SCAN's lattice, with one mean-value k-point and smooth cutoffs centred on 510 eV (HSE06 and HISS) and 540 eV (DD-r²SCAN and r²SCAN). Each charge's start came from a search of many sites, shapes and spins in r²SCAN and HSE06, on an earlier build. HSE06 relaxed those starts. To find two states that a downhill path joins, one charge's structure is then given the other charge and relaxed. Each method relaxed both states at those spins, and followed each along the line through the minima, with closed shells kept unpolarised. Lower electronic states were searched for at both minima's structures, and not at the other points. The points take a looser SCF tolerance than the default, which moved a test's energy by under 0.2 meV. Where the carrier leaves its orbital on the defect, the difference of the two curves is extended as a straight line. Levels have Kumagai and Oba's correction (Phys. Rev. B 89, 195205), and count from that method's own band edges. The ions beyond the cell are added, as a second vibration that a point charge displaces, to the relaxation energies, Huang–Rhys factors, light, barriers and cross-sections. Cross-sections follow Alkauskas, Yan and Van de Walle (Phys. Rev. B 90, 075202), on each method's anharmonic curves. All take HSE06's electron–phonon coupling with the bands within 26 meV of the edge, uncorrected for the cell's charge, and a point charge's Sommerfeld factor at HSE06's harmonic mean mass. That analysis is by our own code. There is no spin–orbit coupling, dispersion term, vibrational entropy or narrowing of the gap by vibrations.", "lab_check": {"result": "This kind missed most of the marks that were set before it was compared with measurements. Only its levels passed. The figures are HSE06's, mostly for Si, Ge and GaN, and no gate oxide or silicon nitride was checked.", "levels": "Passed in HSE06 and DD-r²SCAN, and missed in the other two. 55 of 57 were found, and missed by 0.13 eV on average (10% of the gap), and by up to 0.67. DD-r²SCAN's missed by 0.13, HISS's by 0.18 and r²SCAN's by 0.28. Differences within a host missed by 0.14 eV, which is 90% of their mean size, though those over 0.2 eV had the right sign in 93% of pairs. The only three in oxides (Ga₂O₃ and ZnO) were all about 0.4 eV too shallow (34 to 71% of their depth). HSE06's gaps of GaN and AlN are 8% too narrow, and the other hybrids' 5 to 16% too wide. Oxides' gaps may be further off.", "relaxation_energies": "Missed. 20 were too large by 0.17 eV on average (53% of the measured mean), as an offset and not a factor, and the other hybrids' were larger still. In GaN about 0.07 eV of that comes from how the measured ones are defined. Changes within a host were good to 28%, and those over 0.1 eV had the right sign in 96% of pairs. Ten phonon energies were 37% too low, largely as they leave out the ions beyond the cell.", "light": "Missed. All 16 energies were too low, by 0.45 eV on average (17%; DD-r²SCAN's missed by 12% and HISS's by 11%) and by up to 1.3 in ZnO, though changes over 0.2 eV within a host all had the right sign. Ten widths in GaN were within 11% on average, but their order was unreliable.", "cross_sections": "Missed badly. 30 of 44 got a value. The 16 that release under three times their relaxation energy were off by a median factor of 10, and by up to 10⁵. The other 14 were off by a median factor of about 6,000, and by up to 10¹⁰ or more, nearly all too low, as were all 7 at attractive centres.", "barriers": "Missed. The cross-sections' own had a value for only 11, which missed by 0.02 eV on average, or as much as their size. Of the 16 classical barriers on the curves, 8 were under 0.1 eV, and the rest were 0.12 to 2.3 eV. So a high barrier or a small cross-section here doesn't show that the real capture is slow."}, "known_error": "A random sample, of 69 levels of 25 defects, was repeated in HSE06 in a cell about twice as large, at one k-point. In gaps over 2 eV the levels moved by 0.3% of the gap on average, the relaxation energies by 1.5% of their mean and the barriers by 5% of theirs. In narrower gaps those were 1.3%, 7% and 27%, the last mostly in a few cases. Cross-sections typically moved under twofold, but at worst by over 10⁵ (in Ge). By the later, fuller set of those repeats, about one in nine distances between the minima, and one in seven Huang–Rhys factors, moved by 10% or more. Searching 26 crossings in all coordinates changed their barriers by about 20% of their mean, and lowered 5 by over 0.1 eV. In a small cell, VASP's HSE06 repeated 172 sums of the two relaxation energies to 0.3% of their mean in the wider gaps, and to 0.5% in the narrower. In one more it ended in another electronic state, and was 55% higher. A barrier that rests on an extended curve is rough. Searching 61 defects again, with three times the random moves, found a lower state at 7 of their 183 stable charges (4%).", "definitions": "Q is the mass-weighted distance along the straight line from the higher charge's minimum (x = 0) to the lower's (x = 1). A charge's relaxation energy is its energy at the other's structure above its own minimum. Its phonon energy is from the cell's curvature along Q about that minimum, and its Huang–Rhys factor counts the phonons in its relaxation. A barrier on the curves is the least classical energy at which the two states meet, with the carrier at its band's edge. Tunnelling or a crossing off the line can make a real activation energy far lower, and a repulsive centre's field adds to it. Marcus's is (released − λ)²/4λ, for the mean relaxation energy λ, where the two are within twofold. A capture is inverted if it releases more than the final charge's relaxation energy. Light's energies are vertical ones, between the level and that band's edge. They're given where they lie in the gap and both charges keep the carrier on the defect, and don't show that it glows. A width is at half height, for a Gaussian. It takes one vibration along the line for all those in the cell, and so is narrower than they would give wherever soft and stiff ones both take part. A cross-section is for direct capture by many phonons alone, into one final structure, and is the coefficient over √(3kT/m), with the density-of-states mass. It leaves out capture through excited or hydrogen-like states, other vibrations, Auger capture and light, so a real one can be far larger. The carrier is taken to be in its band, though many oxides trap holes by themselves. A host's atom between the sites, with an empty site beside it, has sometimes just swung aside by about 1 Å, with its bonds whole. A small v is a vacancy.", "notes_with_values_in_HSE06_unless_they_name_another_method": ["Some of these results are doubtful; see the notes after them."], "band_gap_eV": {"HSE06": 5.59, "DD-r²SCAN": 6.65, "HISS": 6.62, "r²SCAN": 4.91}, "level_above_valence_band_eV": {"HSE06": 3.61, "DD-r²SCAN": 4.08, "HISS": 4.04, "r²SCAN": 3.1}, "distance_between_the_minima_u½Å": {"HSE06": 1.68, "DD-r²SCAN": 1.64, "HISS": 1.62, "r²SCAN": 1.66}, "longest_move_of_an_atom_Å": {"HSE06": 0.14, "DD-r²SCAN": 0.14, "HISS": 0.14, "r²SCAN": 0.14}, "part_of_each_relaxation_energy_from_ions_beyond_the_cell_eV": 0.2, "states": [{"charge": 2, "net_spin_μB": 0, "structure_in_HSE06": "One Zr lies on a 4-fold site of Al, with 4 N at 2.00 to 2.84 Å and 1 O at 2.09 Å. One O lies on a 4-fold site of N, with 3 Al at 1.94 to 1.98 Å and 1 Zr at 2.09 Å. Those two atoms are 2.09 Å apart.", "relaxation_energy_eV": {"HSE06": 0.84, "DD-r²SCAN": 0.88, "HISS": 0.9, "r²SCAN": 0.81}, "phonon_energy_meV": {"HSE06": 45, "DD-r²SCAN": 48, "HISS": 49, "r²SCAN": 45}, "Huang_Rhys_factor": {"HSE06": 16.0, "DD-r²SCAN": 16.0, "HISS": 16.0, "r²SCAN": 15.0}}, {"charge": 1, "net_spin_μB": 1, "structure_in_HSE06": "One Zr lies on a 4-fold site of Al, with 4 N at 2.04 to 2.70 Å and 1 O at 2.20 Å. One O lies 0.35 Å from a 4-fold site of N, with 3 Al at 1.88 to 1.92 Å and 1 Zr at 2.20 Å. Those two atoms are 2.20 Å apart.", "relaxation_energy_eV": {"HSE06": 0.83, "DD-r²SCAN": 0.88, "HISS": 0.91, "r²SCAN": 0.8}, "phonon_energy_meV": {"HSE06": 43, "DD-r²SCAN": 45, "HISS": 47, "r²SCAN": 42}, "Huang_Rhys_factor": {"HSE06": 16.0, "DD-r²SCAN": 17.0, "HISS": 17.0, "r²SCAN": 16.0}}], "electron_capture": {"reaction": "O_N–Zr_Al(+2) + e⁻ → O_N–Zr_Al(+1)", "centre": "attractive", "energy_released_eV": {"HSE06": 1.98, "DD-r²SCAN": 2.56, "HISS": 2.58, "r²SCAN": 1.81}, "barrier_rests_on_an_extended_curve_in": "HSE06, DD-r²SCAN, HISS and r²SCAN", "Marcus's_barrier_eV": {"HSE06": 0.39, "DD-r²SCAN": 0.81, "HISS": 0.78, "r²SCAN": 0.31}, "emitted_light_eV": {"HSE06": 1.15, "DD-r²SCAN": 1.69, "HISS": 1.67, "r²SCAN": 1.01}, "its_width_at_0_K_eV": {"HSE06": 0.52, "DD-r²SCAN": 0.54, "HISS": 0.56, "r²SCAN": 0.51}, "absorbed_light_that_frees_the_carrier_eV": {"HSE06": 2.82, "DD-r²SCAN": 3.44, "HISS": 3.48, "r²SCAN": 2.62}, "doubts_on_the_cross_section": "With the coupling at O_N–Zr_Al(+2) instead, HSE06 gives 4.1e-19 cm². An attractive centre often captures much faster through its hydrogen-like states.", "direct_multiphonon_cross_section_at_300_K_cm²": {"HSE06": 6.2e-18, "DD-r²SCAN": 7e-21, "HISS": 1.3e-20, "r²SCAN": 2.6e-17}, "its_range_among_the_hybrids_in_decades": 2.9, "in_HSE06": {"coupling_eV_per_u½Å": 0.015, "coupling_taken_at": "O_N–Zr_Al(+1)", "Sommerfeld_factor_at_300_K": 22.0, "coefficient_at_300_K_cm³_per_s": 1.3e-10, "cross_section_cm²": {"150 K": 5.7e-18, "450 K": 1.1e-17}, "its_activation_energy_near_300_K_eV": 0.02}}, "hole_capture": {"reaction": "O_N–Zr_Al(+1) + h⁺ → O_N–Zr_Al(+2)", "centre": "repulsive", "energy_released_eV": {"HSE06": 3.61, "DD-r²SCAN": 4.08, "HISS": 4.04, "r²SCAN": 3.1}, "barrier_on_the_curves_eV": {"HSE06": "over 2.5", "DD-r²SCAN": "over 2.5", "HISS": "over 2.5"}, "Marcus's_barrier_eV": {"HSE06": 2.31, "DD-r²SCAN": "over 2.5", "HISS": "over 2.5", "r²SCAN": 1.63}, "emitted_light_eV": {"HSE06": 2.78, "DD-r²SCAN": 3.2, "HISS": 3.14, "r²SCAN": 2.28}, "its_width_at_0_K_eV": {"HSE06": 0.52, "DD-r²SCAN": 0.54, "HISS": 0.54, "r²SCAN": 0.51}, "absorbed_light_that_frees_the_carrier_eV": {"HSE06": 4.44, "DD-r²SCAN": 4.96, "HISS": 4.94, "r²SCAN": 3.89}, "doubts_on_the_cross_section": "In HSE06 the capture releases over three times its relaxation energy, where one vibration gives far too little, and other routes usually take over.", "direct_multiphonon_cross_section_at_300_K_cm²": {"HSE06": "under 1e-24", "DD-r²SCAN": "under 1e-24", "HISS": "under 1e-24", "r²SCAN": "under 1e-24"}, "in_HSE06": {"coupling_eV_per_u½Å": 0.016, "coupling_taken_at": "O_N–Zr_Al(+2)", "Sommerfeld_factor_at_300_K": 0.0011}}, "agreement_between_methods": {"the_level_lies": {"in the gap's upper half": "HSE06, DD-r²SCAN, HISS and r²SCAN"}, "the_lower_barrier_on_the_curves_is": {"the electron's": "HSE06, DD-r²SCAN, HISS and r²SCAN"}, "the_electron's_capture_is": {"inverted": "HSE06, DD-r²SCAN, HISS and r²SCAN"}, "the_hole's_capture_is": {"inverted": "HSE06, DD-r²SCAN, HISS and r²SCAN"}, "range_of_λ_among_the_hybrids_as_percent_of_its_mean": 8}, "atoms_in_HSE06": {"orbital_that_takes_the_carrier": "By Löwdin's projections at x = 0.5 and one k-point, which can make like atoms differ, it has 74% on Zr1 (mostly d), and 1% on the half of the atoms that is furthest from the defect.", "bonds_and_near_distances_that_change_most_Å_from_+2_to_+1": ["N3–Zr1 2.043 → 2.211", "N4–Zr1 2.842 → 2.697", "Zr1–O1 2.088 → 2.200", "Al2–O1 1.936 → 1.880", "Al1–O1 1.936 → 1.880", "Al3–O1 1.976 → 1.922"], "columns": "atom | place at x = 0, in Å from the defect's middle | move to x = 1, in Å | moments at x = 0 and 1, in μB | Bader charges likewise", "nearest_atoms": ["Zr1 | 0.00 -1.00 0.28 | 0.00 -0.05 -0.13 | 0.00 0.63 | 2.39 1.99", "O1 | 0.00 1.00 -0.28 | 0.00 0.10 0.00 | 0.00 0.04 | -1.68 -1.74", "Al1 | 1.64 1.77 0.41 | -0.02 -0.01 0.01 | 0.00 0.01 | 2.49 2.49", "Al2 | -1.64 1.77 0.40 | 0.02 -0.01 0.01 | 0.00 0.01 | 2.49 2.49", "Al3 | 0.00 0.85 -2.25 | 0.00 0.00 0.07 | 0.00 0.02 | 2.49 2.49", "N1 | 1.66 -2.00 -0.23 | 0.09 -0.02 -0.02 | 0.00 0.01 | -2.23 -2.29", "N2 | -1.66 -2.00 -0.23 | -0.09 -0.02 -0.02 | 0.00 0.01 | -2.23 -2.29", "N3 | 0.00 -1.03 2.33 | 0.00 -0.01 0.04 | 0.00 0.04 | -2.25 -2.36", "N4 | 0.00 -1.01 -2.56 | 0.00 -0.01 0.01 | 0.00 0.02 | -2.47 -2.48"]}, "curves_in_HSE06": {"columns": "x | Q in u½Å | the cell's energy in eV above its own minimum, of O_N–Zr_Al(+2) | of O_N–Zr_Al(+1). Brackets mark a point that the curve leaves out, as one charge's electrons are changing their state there or before it, and a dash one that wasn't obtained.", "points": ["-1.78 | -2.98 | 2.624 | –", "-1.34 | -2.25 | 1.420 | –", "-0.90 | -1.52 | 0.617 | (2.226)", "-0.46 | -0.77 | 0.151 | 1.339", "0.00 | 0.00 | 0.000 | 0.631", "0.25 | 0.42 | 0.042 | 0.354", "0.50 | 0.84 | 0.166 | 0.157", "0.75 | 1.26 | 0.366 | 0.039", "1.00 | 1.68 | 0.638 | 0.000", "1.47 | 2.47 | 1.336 | 0.137", "1.99 | 3.34 | 2.355 | 0.595", "2.52 | 4.24 | 3.666 | 1.395", "3.09 | 5.19 | 5.322 | 2.596"]}, "host_crystal": {"primitive_cell_Å": ["3.1071 0.0000 0.0000", "-1.5536 2.6908 0.0000", "0.0000 0.0000 4.9789"], "supercell_matrix": [[-4, 0, 0], [1, -2, 2], [2, 5, 0]], "nearest_image_Å": 12.4, "means_over_directions_in_r²SCAN": {"optical_permittivity": 4.24, "static_permittivity": 8.23, "mean_longitudinal_optical_phonon_meV": 113}, "masses_of_one_band_and_valley_in_HSE06": {"electron": {"density_of_states": 0.3, "harmonic_mean": 0.3}, "hole": {"density_of_states": 1.6, "harmonic_mean": 0.64}}}, "notes_on_the_results": {"notes_with_values_in_HSE06_unless_they_name_another_method": ["In the search for starts this pair at +2 lay above its separated parts at every Fermi level, so there it isn't bound, and would last only while they can't move."]}, "run_times": ["HSE06 relaxation and search for lower electronic states in our DFT code, 3 runs (160 atoms): 17 to 39 s each on one H100.", "HSE06 in our DFT code: both charges' relaxations, the points of both curves, and the searches for lower electronic states (160 atoms): 161 s on one H100.", "HSE06 relaxation of the perfect supercell, and band edges in the primitive cell, in our DFT code (160 atoms): 10 s on one H200.", "HSE06 electron–phonon couplings with the band edges in our DFT code (160 atoms): 99 s on one H100.", "DD-r²SCAN in our DFT code: both charges' relaxations, the points of both curves, and the searches for lower electronic states (160 atoms): 225 s on one H100.", "DD-r²SCAN relaxation of the perfect supercell, and band edges in the primitive cell, in our DFT code (160 atoms): 15 s on one H200.", "HISS in our DFT code: both charges' relaxations, the points of both curves, and the searches for lower electronic states (160 atoms): 206 s on one H100.", "HISS relaxation of the perfect supercell, and band edges in the primitive cell, in our DFT code (160 atoms): 26 s on one H200.", "r²SCAN in our DFT code: both charges' relaxations, the points of both curves, and the searches for lower electronic states (160 atoms): 691 s on 32 vCPUs (AMD EPYC 9755).", "r²SCAN relaxation of the perfect supercell, and band edges in the primitive cell, in our DFT code (160 atoms): 20 s on one H200."]}